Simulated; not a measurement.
{"formula": "ScRuIrSi", "space_group": "F-43m", "property": "relaxed structure and formation energy", "method": {"name": "r²SCAN", "program": "our DFT code", "known_error": "On alloys and other crystals with few anions or none in our tests, it missed measured formation enthalpies by 0.05 eV per atom and volumes by 1.5% on average. Its competing phases and elements may have used any of our builds. Put on one zero, their energies agreed within 0.13 meV per atom in nine of ten, but about one magnetic run in fifty ended in another state."}, "notes": ["A learned potential took the relaxation's first steps, and DFT finished it. No distortion of lower symmetry was looked for, except any that an order of spins or orbitals brings, so the crystal may be unstable against one.", "The values with spin–orbit coupling rest on a further run, with no atom moved. All the others leave it out. In our tests on six compounds, our DFT code and VASP differed by 0.01 eV per atom on average in the coupling's effect on the formation energy.", "The hull is built from a list of measured and predicted phases of these elements, in the same method. Most of those were relaxed by a learned potential and then loosely by DFT, which in a few left the potential's cell as it was.", "In our tests the cohesive energies of 22 transition metals missed by 0.4 eV per atom on average, and a compound carries its elements' errors in proportion.", "The formation energy is relative to hcp Sc (ferromagnetic in r²SCAN, unlike the real metal; the moments lower that metal by about 40 meV per Sc atom), hcp Ru, fcc Ir and diamond Si.", "Our list of phases has no other structure of this formula, so none was compared."], "caution": "Some of these results are doubtful; see the notes after them.", "structure": {"cell": {"a": 6.095}, "sites": [["Sc", "4a", 0, 0, 0], ["Ru", "4c", 0.25, 0.25, 0.25], ["Ir", "4d", 0.75, 0.75, 0.75], ["Si", "4b", 0.5, 0.5, 0.5]], "relaxed_in": "r²SCAN", "before_relaxation": {"source": "a calculated one from the Alexandria database", "space_group": "F-43m", "cell": {"a": 6.137}, "sites": [["Sc", "4a", 0, 0, 0], ["Ru", "4c", 0.25, 0.25, 0.25], ["Ir", "4d", 0.75, 0.75, 0.75], ["Si", "4b", 0.5, 0.5, 0.5]]}}, "values": {"formation_energy_eV_per_atom": -0.89, "energy_above_hull_meV_per_atom": 43, "cohesive_energy_eV_per_atom": 6.42, "band_gap_eV": 0.0, "states_at_fermi_level_per_eV_per_atom": 0.018, "unenhanced_sommerfeld_coefficient_mJ_per_K2_per_mol_of_atoms": 0.04, "density_g_per_cm3": 10.75, "volume_Å3_per_atom": 14.15, "magnetic_order": "none", "formation_energy_with_spin_orbit_eV_per_atom": -0.876, "band_gap_with_spin_orbit_eV": 0.0, "states_at_fermi_level_with_spin_orbit_per_eV_per_atom": 0.03, "dimensions_of_bonding": 3, "is_polar": false, "nearest_neighbours_Å": {"Ru–Si": 2.64, "Sc–Ir": 2.64, "Sc–Ru": 2.64}, "neighbours": {"Sc": "4 Ru at 2.64 Å, 4 Ir at 2.64 Å and 6 Si at 3.05 Å", "Ru": "4 Si at 2.64 Å, 4 Sc at 2.64 Å and 6 Ir at 3.05 Å", "Ir": "4 Sc at 2.64 Å, 4 Si at 2.64 Å and 6 Ru at 3.05 Å", "Si": "4 Ru at 2.64 Å, 4 Ir at 2.64 Å and 6 Sc at 3.05 Å"}, "lowest_mixture_of_other_formulas": [{"formula": "ScRu4Si3", "space_group": "I4_1/amd", "share_of_atoms": 0.5, "formation_energy_eV_per_atom": -0.778, "structure_is_from": "our own calculations"}, {"formula": "ScIr", "space_group": "Pm-3m", "share_of_atoms": 0.281, "formation_energy_eV_per_atom": -1.122, "structure_is_from": "the Materials Project"}, {"formula": "Sc3Ir7Si4", "space_group": "C2/m", "share_of_atoms": 0.219, "formation_energy_eV_per_atom": -1.044, "structure_is_by_analogy": true}], "energy_above_that_mixture_meV_per_atom": 43}, "notes_on_the_results": {"notes": ["The states at the Fermi level are averaged over about 0.1 eV. The mesh of k-points doesn't resolve so few, so they and the Sommerfeld coefficient are only rough.", "No lower state came from starting with parallel spins.", "Any gap is under 0.05 eV, as the valence and conduction bands touch or nearly do.", "With spin–orbit coupling it has no gap, as the valence and conduction bands overlap by at least 0.03 eV. Without it there is none, as they touch.", "Its bands, in r²SCAN, touch or overlap only slightly, and that functional can close a real gap."]}, "run_times": {"relaxation_and_ground_state": ["The learned potential PET-MAD, first guess at the structure, which DFT may not use (4 atoms): 16 s on 4 vCPUs (AMD EPYC).", "Our DFT code, r²SCAN single point, 4 runs (4 atoms): from 5 s (8×8×8 k-mesh, light settings) to 8 s (6×6×6 k-mesh, spin-polarised) on 4 vCPUs (AMD EPYC), summing to 26 s.", "Our DFT code, r²SCAN relaxation, 2 runs (4 atoms, 4 steps): 8 s (9×9×9 k-mesh) and 18 s (16×16×16 k-mesh) on 4 vCPUs (AMD EPYC).", "Our DFT code, r²SCAN single point with band energies, 3 runs (4 atoms, 9×9×9 k-mesh): from 5 s (bands at 5 k-points) to 12 s (bands at 413 k-points) on 4 vCPUs (AMD EPYC), summing to 25 s.", "Our DFT code, r²SCAN single point with density of states (4 atoms, 13×13×13 k-mesh): 9 s on 4 vCPUs (AMD EPYC).", "Our DFT code, r²SCAN+SOC single point with density of states (4 atoms, 13×13×13 k-mesh): 10 s on 16 vCPUs (AMD EPYC).", "Our DFT code, r²SCAN+SOC single point with band energies (4 atoms, 13×13×13 k-mesh, bands at 8 k-points): 15 s on 4 vCPUs (AMD EPYC).", "Together these used 10 vCPU-minutes."]}}